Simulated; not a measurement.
{"formula": "LaCuAl", "space_group": "P-62m", "property": "optical response and colour of a metal", "method": {"name": "r²SCAN", "program": "dft", "known_error": "In our tests on 21 metals, its reflectance near 633 nm missed the measured one by 4 percentage points in the median, but by 19 to 28 in copper, TiN and AuAl₂, and in an earlier test by 38 in VN."}, "notes": ["The spectrum is that of independent particles, without local fields or spin–orbit coupling. The free electrons' damping isn't calculated, but taken as 0.1 eV. The transitions between bands are smeared by 0.1 eV, and their lifetimes, which would smooth peaks and dips, are left out.", "A reflectance is a flat surface's at normal incidence, and the colour is that of its mirror reflection in daylight. They and ε are means over polarisations. The film is free-standing and has that mean ε, and the sunlight is AM1.5G. The sphere is far smaller than the wavelength, and a value for a range is a mean over photon energy.", "r²SCAN puts the filled d bands of Cu too high, so any transitions from them begin too low, in a true metal by some tenths of an eV. r²SCAN misplaces the f levels of La, so the transitions from or to them are unreliable.", "The lowest plasmon is taken as the first energy at which ε₁ rises through zero with an ε₂ under 2, or under 5 if that zero is sharp. The strongest peak of energy loss can lie far higher. Over 8 eV ε₁ often grazes zero, so the plasmon can be many eV wide, and another zero could have counted. Its energy hasn't been tested against measurement."], "structure": {"cell": {"a": 7.291, "c": 4.178}, "sites": [["La", "3f", 0.423, 0, 0], ["Cu", "1a", 0, 0, 0], ["Cu", "2d", "1/3", "2/3", 0.5], ["Al", "3g", 0.7777, 0, 0.5]], "relaxed_in": "r²SCAN", "starting_structure": "a calculated one from the Alexandria database"}, "values": {"unscreened_plasma_energy_of_free_electrons_eV": 2.4, "least_unscreened_plasma_energy_over_polarisations_eV": 2.01, "polarisation_of_plasmon_and_onset": "along c", "lowest_plasmon_eV": 12.8, "interband_onset_eV": null, "reflectance_percent": {"450 nm": 56, "550 nm": 60, "633 nm": 59, "650 nm": 59}, "permittivity_at_633_nm": {"ε1": -2.7, "ε2": 23}, "interband_ε2": {"0.5 eV": 66, "0.75 eV": 52, "1 eV": 44, "1.25 eV": 37, "1.5 eV": 32, "2 eV": 23, "3 eV": 11, "5 eV": 8.7}, "plasmonic_quality_−ε1/ε2_at_633_nm": 0.11, "colour_CIELAB": {"L*": 81, "a*": -1, "b*": 2, "C*": 3}, "sunlight_absorbed_by_an_opaque_piece_percent": 39, "daylight_through_a_10_nm_film_percent": 20, "width_of_hyperbolic_range_eV": 0.0, "absorption_of_a_small_sphere_in_water_um2_per_um3": {"400 to 700 nm": 16, "700 to 1350 nm": 4.3}, "mean_interband_ε2_from_800_to_2500_nm": 44}, "ground_state": {"method": "r²SCAN", "program": "dft", "energy_above_hull_meV_per_atom": 0, "magnetic_order": "none"}, "notes_on_the_results": {"notes": ["The free electrons' plasma energy is 2.40 eV (2.0 across c and 3.0 along c). The plasmon is given for light polarised along c, where the crystal conducts best. That polarisation's ε₁ first rises through zero at 0.30 eV, but with an ε₂ of 106 that is too damped to count as a plasmon. The lowest zero that is sharp, or has little loss, is the plasmon at 12.80 eV.", "Up to 8 eV, the mean ε₂ of the transitions between bands has a local peak of 8.7 at 5.1 eV. For light polarised along c, the ε₂ of the transitions between bands is already over 1 at 0.3 eV, the lowest energy that is looked at, so no onset is given. A clear window, in which it stays under 1 just above the plasmon, is looked for only where the plasmon lies under 5 eV.", "At 633 nm, depending on the polarisation, it reflects 57% across c and 61% along c, a contrast of 4 points.", "Between 0.5 and 5 eV, a small sphere of it in water absorbs with its most prominent peak at 4.72 eV, where its cross-section for each volume is 74 μm² per μm³ and ε is −1.9 + 5.9i for the polarisation that absorbs most. The sphere's plasmon needs ε₁ near −3.5 and a small ε₂.", "From 0.39 eV to 1.12 eV, ε₁ is negative for one polarisation and positive for another, and that is the widest of several such stretches. But to count as hyperbolic it has to be larger in size than ε₂ in both, and no such range is 0.05 eV wide. Within that stretch it comes nearest at 0.58 eV, where ε is 18 + 57i across c and −19 + 60i along c."]}, "run_times": {"this_property": ["r²SCAN single point with independent-particle optics (9 atoms, 396 k-points, 91 empty bands): 26 min on 4 vCPUs (AMD EPYC)."]}}